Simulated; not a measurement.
{"formula": "CaY2S4", "space_group": "Cmcm", "property": "electric field gradients and quadrupole couplings", "method": {"name": "r²SCAN", "program": "dft", "known_error": "In our tests on 74 crystals, 83 quadrupole couplings of various elements lay typically 10% from the measured ones, and within 25% four times in five, though small ones can be far off."}, "notes": ["The gradients are for atoms at rest. Vzz is the tensor's principal value of largest size. A coupling is the size of eQVzz/h, for the isotope's tabulated quadrupole moment Q (Stone, IAEA, INDC(NDS)-0833, 2021). A site's number counts its element's sites in the structure's order.", "The remaining notes are on the crystal's structure and ground state.", "The gap in r²SCAN is typically 20 to 30% too narrow, by our tests."], "caution": "Some of these results are doubtful; see the notes after them.", "values": {"sites": {"Ca": {"Vzz_1e21_V_per_m2": 2.91, "asymmetry": 0.44, "isotope": "43Ca", "quadrupole_coupling_size_MHz": 2.87, "highest_NQR_line_MHz": 0.603}, "Y": {"Vzz_1e21_V_per_m2": -3.04, "asymmetry": 0.33}, "S1": {"Vzz_1e21_V_per_m2": -2.02, "asymmetry": 0.5, "Vzz_axis": "at 88° to its shortest bond (to Y)", "isotope": "33S", "quadrupole_coupling_size_MHz": 3.39, "highest_NQR_line_MHz": 1.76}, "S2": {"Vzz_1e21_V_per_m2": 1.07, "asymmetry": 0.96, "Vzz_axis": "along b", "isotope": "33S", "quadrupole_coupling_size_MHz": 1.8, "highest_NQR_line_MHz": 1.03}, "S3": {"Vzz_1e21_V_per_m2": -1.7, "asymmetry": 0.04, "Vzz_axis": "at 76° to its shortest bond (to Y)", "isotope": "33S", "quadrupole_coupling_size_MHz": 2.86, "highest_NQR_line_MHz": 1.43}}}, "structure": {"cell": {"a": 3.897, "b": 12.9, "c": 13.263}, "sites": [["Ca", "4c", 0, 0.1137, 0.25], ["Y", "8f", 0, 0.3662, 0.0715], ["S", "4a", 0, 0, 0], ["S", "4c", 0, 0.4611, 0.25], ["S", "8f", 0, 0.2727, 0.6177]], "relaxed_in": "r²SCAN", "starting_structure": "a calculated one from the Alexandria database"}, "ground_state": {"method": "r²SCAN", "program": "dft", "energy_above_hull_meV_per_atom": 15, "magnetic_order": "none"}, "notes_on_the_results": {"notes": ["By Löwdin's projections, S1's p orbital along the axis of Vzz holds 1.68 electrons, and the two across it 1.60 each on average; S2's p orbital along the axis of Vzz holds 1.63 electrons, and the two across it 1.64 each on average; S3's p orbital along the axis of Vzz holds 1.64 electrons, and the two across it 1.61 each on average. These counts move charge from anions to cations, so they compare only between sites with like neighbours, and to about 0.03 electron. In our tests an imbalance of under 0.2 electron followed the gradient poorly.", "Where the asymmetry is near 1, Vzz's sign and axis say little.", "The remaining notes are on the crystal's structure and ground state.", "The crystal lies 15 meV per atom above another structure of this formula, one from the Materials Project in space group Pnma."]}, "run_times": {"this_property": ["r²SCAN single point with electric field gradients (14 atoms, 180 k-points): 16 s on 4 vCPUs (AMD EPYC).", "r²SCAN single point (14 atoms, 180 k-points): 26 s on 4 vCPUs (AMD EPYC).", "Together these used 2.8 vCPU-minutes."]}}